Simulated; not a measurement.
{"formula": "Hf3NiPd3As4", "space_group": "Pm", "property": "band gap", "method": {"name": "HSE06, without phonons or spin–orbit coupling, but for the values that name the coupling", "program": "dft", "known_error": "In our tests HSE06 closed several narrow gaps, of up to 0.3 eV, and an optical one of 0.75 eV. A zero can also be false where the real crystal has a lower symmetry."}, "structure": {"cell": {"a": 6.526, "b": 3.874, "c": 7.554, "beta": 90.57}, "sites": [["Hf", "1a", 0, 0, 0], ["Hf", "1a", 0.4986, 0, 0.1427], ["Hf", "1b", 0.5726, 0.5, 0.5148], ["Ni", "1a", 0.8868, 0, 0.3731], ["Pd", "1a", 0.4146, 0, 0.7638], ["Pd", "1b", 0.1791, 0.5, 0.2672], ["Pd", "1b", 0.6872, 0.5, 0.8883], ["As", "1a", 0.2782, 0, 0.4553], ["As", "1a", 0.8247, 0, 0.6808], ["As", "1b", 0.2744, 0.5, 0.9426], ["As", "1b", 0.7896, 0.5, 0.2115]], "relaxed_in": "r²SCAN", "starting_structure": "a calculated one from the Open Quantum Materials Database"}, "values": {"band_gap_eV": 0.0, "band_gap_with_spin_orbit_eV": 0.0}, "ground_state": {"method": "r²SCAN", "program": "dft", "energy_above_hull_meV_per_atom": 18, "band_gap_eV": 0.0, "band_gap_with_spin_orbit_eV": 0.0, "magnetic_order": "none"}, "notes_on_the_results": {"notes": ["The valence and conduction bands overlap, by at least 0.33 eV.", "When HSE06 is made self-consistent with spin–orbit coupling, any gap is still under 0.05 eV."]}, "run_times": {"this_property": ["HSE06 single point with band energies (11 atoms, 72 k-points, bands at 14 k-points): 1.8 min on 16 vCPUs (Intel Xeon).", "HSE06+SOC single point with band energies (11 atoms, 72 k-points, bands at 2 k-points): 10 min on 32 vCPUs (Intel Xeon).", "Together these used 5.9 vCPU-hours."]}}